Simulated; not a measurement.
{"formula": "C4H12O3P2", "space_group": "C2/c", "property": "electric field gradients and quadrupole couplings", "method": {"name": "r²SCAN+rVV10", "program": "dft", "known_error": "In our tests on 74 crystals, 83 quadrupole couplings of various elements lay typically 10% from the measured ones, and within 25% four times in five, though small ones can be far off."}, "notes": ["The gradients are for atoms at rest. Vzz is the tensor's principal value of largest size. A coupling is the size of eQVzz/h, for the isotope's tabulated quadrupole moment Q (Stone, IAEA, INDC(NDS)-0833, 2021). A site's number counts its element's sites in the structure's order.", "Our tests had no ²H. Where water or a CH₃, NH₃ or NH₄ group turns, a measured coupling is an average, and can be far smaller.", "The remaining notes are on the crystal's structure and ground state.", "In a crystal of molecules, the gap in r²SCAN+rVV10 was typically 35 to 45% narrower than by G₀W₀ in our tests."], "caution": "The crystal's structure or ground state is in some doubt; see the notes after the results.", "structure": {"cell": {"a": 7.886, "b": 8.48, "c": 11.989, "beta": 109.44}, "sites": [["C", "8f", -0.0001, 0.2059, 0.0315], ["C", "8f", 0.2597, 0.4101, 0.1876], ["H", "8f", 0.0157, 0.2627, 0.9537], ["H", "8f", 0.1047, 0.1168, 0.0641], ["H", "8f", 0.1328, 0.1516, 0.4922], ["H", "8f", 0.1596, 0.1957, 0.781], ["H", "8f", 0.209, 0.0402, 0.8871], ["H", "8f", 0.2865, 0.4959, 0.2589], ["P", "8f", 0.0269, 0.3586, 0.1379], ["O", "4e", 0, 0.2653, 0.25], ["O", "8f", 0.1009, 0.4924, 0.4001]], "relaxed_in": "r²SCAN+rVV10", "starting_structure": "a calculated one from the Materials Project"}, "values": {"sites": {"C1": {"Vzz_1e21_V_per_m2": 0.52, "asymmetry": 0.31}, "C2": {"Vzz_1e21_V_per_m2": 0.44, "asymmetry": 0.63}, "H1": {"Vzz_1e21_V_per_m2": 2.71, "asymmetry": 0.0, "isotope": "2H", "quadrupole_coupling_size_MHz": 0.187, "highest_NQR_line_MHz": 0.141}, "H2": {"Vzz_1e21_V_per_m2": 2.73, "asymmetry": 0.02, "isotope": "2H", "quadrupole_coupling_size_MHz": 0.188, "highest_NQR_line_MHz": 0.142}, "H3": {"Vzz_1e21_V_per_m2": 2.73, "asymmetry": 0.02, "isotope": "2H", "quadrupole_coupling_size_MHz": 0.189, "highest_NQR_line_MHz": 0.142}, "H4": {"Vzz_1e21_V_per_m2": 2.8, "asymmetry": 0.01, "isotope": "2H", "quadrupole_coupling_size_MHz": 0.193, "highest_NQR_line_MHz": 0.146}, "H5": {"Vzz_1e21_V_per_m2": 2.81, "asymmetry": 0.01, "isotope": "2H", "quadrupole_coupling_size_MHz": 0.194, "highest_NQR_line_MHz": 0.146}, "H6": {"Vzz_1e21_V_per_m2": 2.87, "asymmetry": 0.02, "isotope": "2H", "quadrupole_coupling_size_MHz": 0.198, "highest_NQR_line_MHz": 0.15}, "P": {"Vzz_1e21_V_per_m2": 9.21, "asymmetry": 0.06}, "O1": {"Vzz_1e21_V_per_m2": 11.9, "asymmetry": 0.58, "Vzz_axis": "at 29° to its shortest bond (to P)", "isotope": "17O", "quadrupole_coupling_size_MHz": 7.38, "highest_NQR_line_MHz": 2.09}, "O2": {"Vzz_1e21_V_per_m2": 7.49, "asymmetry": 0.15, "Vzz_axis": "towards a neighbouring P", "isotope": "17O", "quadrupole_coupling_size_MHz": 4.64, "highest_NQR_line_MHz": 1.39}}}, "ground_state": {"method": "r²SCAN+rVV10", "program": "dft", "energy_above_hull_meV_per_atom": 0, "magnetic_order": "none"}, "notes_on_the_results": {"notes": ["By Löwdin's projections, O1's p orbital along the axis of Vzz holds 1.47 electrons, and the two across it 1.80 each on average; O2's p orbital along the axis of Vzz holds 1.57 electrons, and the two across it 1.76 each on average. These counts move charge from anions to cations, so they compare only between sites with like neighbours, and to about 0.03 electron. In our tests such counts followed large changes of a gradient, but not always those of about 10%.", "The remaining notes are on the crystal's structure and ground state.", "Learned potentials relaxed some other structures of this formula and put them higher, and DFT didn't calculate them, so one may still be lower."]}, "run_times": {"this_property": ["r²SCAN+rVV10 single point with electric field gradients (42 atoms, 120 k-points): 12 s on 16 vCPUs (AMD EPYC).", "r²SCAN+rVV10 single point (42 atoms, 120 k-points): 22 s on 16 vCPUs (AMD EPYC).", "Together these used 9.1 vCPU-minutes."]}}